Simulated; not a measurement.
{"formula": "LaRuC2", "space_group": "Amm2", "property": "Mössbauer parameters", "of": {"nucleus": "99Ru"}, "method": {"name": "r²SCAN", "program": "dft", "known_error": "In our tests its isomer shifts missed 11 measured ones by 0.06 mm/s on average, of a range of 1.9."}, "notes": ["The parameters are for atoms at rest. Velocities are for the γ ray of 89.4 keV. The coupling is eQVzz, for the excited level's tabulated quadrupole moment Q of +231 mb (Stone, IAEA, INDC(NDS)-0833, 2021).", "The isomer shift is against Ru metal, from the density at the nucleus by a straight line that is fitted to the measured shifts of 11 sites. Four of those are complex ions, which we calculated in salts of our own choice. We haven't compared this nucleus's calculated couplings with measured ones.", "Where the asymmetry is near 1, the signs and Vzz's axis say little."], "caution": "The crystal's structure or ground state is in some doubt; see the notes after the results.", "structure": {"cell": {"a": 4.098, "b": 4.747, "c": 6.262}, "sites": [["La", "2a", 0, 0, 0], ["Ru", "2b", 0.5, 0, 0.3813], ["C", "4e", 0.5, 0.1454, 0.7034]], "relaxed_in": "r²SCAN", "starting_structure": "a calculated one from the Alexandria database"}, "values": {"sites": {"Ru": {"isomer_shift_mm_per_s": -0.12, "quadrupole_coupling_mm_per_s": 1.05, "Vzz_1e21_V_per_m2": 13.6, "asymmetry": 0.87, "Vzz_axis": "along a"}}}, "ground_state": {"method": "r²SCAN", "program": "dft", "energy_above_hull_meV_per_atom": 44, "magnetic_order": "none"}, "notes_on_the_results": {"notes": ["By Löwdin's projections, Ru's d orbitals hold 7.16 electrons, and dxy + dx²−y² − (dxz + dyz)/2 − dz² is −0.50, with z along the axis of Vzz. These counts move charge from anions to cations, so they compare only between sites with like neighbours, and to about 0.03 electron. A positive imbalance makes Vzz more positive, but uneven p orbitals, which aren't counted, often outweigh it.", "The remaining notes are on the crystal's structure and ground state.", "Another structure of this formula, one built by analogy with a form of GdRuC₂, in space group Cmcm, lies 18 meV per atom below the crystal."]}, "run_times": {"this_property": ["r²SCAN single point with electric field gradients, 2 runs (4 atoms): 17 s (6,048 k-points) and 26 s (16,128 k-points) on 16 vCPUs (AMD EPYC).", "r²SCAN single point (4 atoms, 3,528 k-points): 34 s on 4 vCPUs (AMD EPYC).", "Together these used 14 vCPU-minutes."]}}